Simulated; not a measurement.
{"formula": "Ca2Cu2SbAs", "space_group": "P-6m2", "property": "band gap", "method": {"name": "HSE06, without phonons or spin–orbit coupling, but for the values that name the coupling", "program": "dft", "known_error": "In our tests on 80 compounds of Cu or Ag, HSE06 missed the measured gap by 0.35 eV on average, and was usually too narrow."}, "notes": ["HSE06's band edges were sought on its k-mesh, at points where the ground state's bands lie at or near their edges, and where its own levels pointed to a narrower gap. So a place that symmetry doesn't fix is usually taken from those bands, and is only rough.", "The change that spin–orbit coupling makes to the gap is from HSE06 made self-consistent with it.", "Coordinates of k are in the reciprocal axes of the conventional cell."], "caution": "The crystal's structure or ground state is in some doubt; see the notes after the results.", "structure": {"cell": {"a": 4.305, "c": 8.094}, "sites": [["Ca", "2g", 0, 0, 0.24], ["Cu", "1c", "1/3", "2/3", 0], ["Cu", "1f", "2/3", "1/3", 0.5], ["Sb", "1d", "1/3", "2/3", 0.5], ["As", "1e", "2/3", "1/3", 0]], "relaxed_in": "r²SCAN", "starting_structure": "a calculated one from the Open Quantum Materials Database"}, "values": {"band_gap_eV": 0.32, "gap_type": "indirect", "valence_top_at": "Γ", "conduction_bottom_at": "near k = (0.5, 0, 0.36)", "least_direct_gap_eV": 0.6, "least_direct_gap_at": "Γ", "band_gap_with_spin_orbit_eV": 0.17, "least_direct_gap_with_spin_orbit_eV": 0.45}, "ground_state": {"method": "r²SCAN", "program": "dft", "energy_above_hull_meV_per_atom": 26, "band_gap_eV": 0.0, "band_gap_with_spin_orbit_eV": 0.0, "magnetic_order": "none"}, "notes_on_the_results": {"notes": ["The remaining notes are on the crystal's structure and ground state.", "The ground state's bands, in r²SCAN, touch or overlap only slightly, and that functional can close a real gap.", "Spin–orbit coupling takes the ground state's density of states at the Fermi level from 0.03 to 0.05 per eV per atom."]}, "run_times": {"this_property": ["HSE06 single point with band energies, 2 runs (6 atoms, 196 k-points): 27 s (bands at 4 k-points) and 34 s (bands at 3 k-points) on 16 vCPUs (AMD EPYC).", "HSE06+SOC single point with band energies, 3 runs (6 atoms, 196 k-points): from 2.5 min (bands at 1 k-point) to 4.8 min (bands at 3 k-points) on 16 vCPUs (AMD EPYC), summing to 11 min.", "Together these used 3.1 vCPU-hours."]}}